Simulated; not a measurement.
{"formula": "IrAs3", "space_group": "Im-3", "property": "the elastic constants, and the bulk, shear and Young's moduli", "method": {"name": "small strains, starting from the crystal as relaxed in revTPSS", "program": "VASP 6.6.1", "run_in": "revTPSS", "as_run": ["VASP strained the relaxed crystal, in revTPSS."], "in_general": "The cell is strained slightly along each independent direction, its atoms are relaxed, and the elastic constants are read from the stresses, in the ground state's own method and magnetic order. The moduli are Hill's means for a dense polycrystal at 0 K. They say how a perfect crystal gives at first, and nothing of when it yields or breaks. Our DFT code, VASP or ABINIT gives the forces and stresses, and our own scripts fit the constants to them. Outside our DFT code they also relax the atoms, and they correct VASP's stress for its cutoff."}, "notes": ["VASP strained the relaxed crystal, in revTPSS."], "values": {"bulk_modulus_in_GPa": 140, "shear_modulus_in_GPa": 89, "Young's_modulus_in_GPa": 219}, "structure": {"cell": {"a": 8.49}, "sites": [["Ir", "8c", 0.25, 0.25, 0.25], ["As", "24g", 0, 0.146, 0.3486]], "relaxed_in": "revTPSS", "starting_structure": "a measured one from the Crystallography Open Database"}, "notes_on_the_results": {"notes": ["Elastic constants in GPa (atoms relaxed under strains of about 1%): C₁₁ = 269, C₁₂ = 74.8, C₄₄ = 83.2.", "A polycrystal, by Hill's mean: bulk modulus 140 GPa, shear modulus 88.5 GPa, Young's modulus 219 GPa, Poisson's ratio 0.24."]}, "run_times": {"this_calculation": ["The learned potential PET-OMat, finite-difference Hessian to precondition DFT's relaxation, 2 runs (16 atoms): 9 s each on 4 vCPUs (Intel Xeon).", "VASP, revTPSS relaxation in a fixed cell for the elastic constants, 2 runs (16 atoms, 8×8×8 k-mesh, 4 steps): 37 to 48 min each on 32 vCPUs (Intel Xeon).", "Together these used 45 vCPU-hours."]}}